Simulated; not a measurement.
{"formula": "Ba2BiNbO6", "space_group": "C2/m", "property": "band gap", "method": {"name": "HSE06, without phonons or spin–orbit coupling, but for the values that name the coupling", "program": "dft", "known_error": "In our tests on 25 oxides of early transition metals to which it gave 2 to 4 eV, HSE06 missed the measured gap, mostly an edge of absorption, by 0.4 eV on average, and was usually too wide."}, "notes": ["The change that spin–orbit coupling makes to the gap is from HSE06 made self-consistent with it.", "Coordinates of k are in the reciprocal axes of the conventional cell."], "structure": {"cell": {"a": 10.46, "b": 6.045, "c": 6.111, "beta": 125.28}, "sites": [["Ba", "4i", 0.2489, 0, 0.744], ["Bi", "2a", 0, 0, 0], ["Nb", "2d", 0, 0.5, 0.5], ["O", "4i", 0.271, 0, 0.2064], ["O", "8j", 0.0351, 0.2675, 0.3075]], "relaxed_in": "r²SCAN", "starting_structure": "a calculated one from the Open Quantum Materials Database"}, "values": {"band_gap_eV": 3.09, "gap_type": "indirect", "valence_top_at": "zone-boundary point k = (0.5, 0.5, 0)", "conduction_bottom_at": "zone-boundary point k = (1, 0, −0.5)", "least_direct_gap_eV": 3.14, "least_direct_gap_at": "zone-boundary point k = (1, 0, −0.5)", "band_gap_with_spin_orbit_eV": 2.66, "least_direct_gap_with_spin_orbit_eV": 2.72}, "measured": ["Measured on Ba2BiNbO6 (double perovskite, R-3): band gap 2.8 eV (film, 300 K, UV-vis-NIR absorption).", "Measured on Ba2BiNbO6 (double perovskite, R-3): smallest direct gap 3.24 eV (film, UV-vis transmission and reflection)."], "ground_state": {"method": "r²SCAN", "program": "dft", "energy_above_hull_meV_per_atom": 22, "band_gap_eV": 2.38, "band_gap_with_spin_orbit_eV": 2.01, "magnetic_order": "none"}, "notes_on_the_results": {"notes": ["The remaining notes are on the crystal's structure and ground state.", "The crystal's relaxation began in space group P-1 with 10 atoms in the primitive cell, and ended within 0.03 Å of the higher symmetry of space group C2/m."]}, "run_times": {"this_property": ["HSE06 single point with band energies, 2 runs (10 atoms): 9 s (3×3×3 k-mesh, bands at 2 k-points) and 15 s (4×4×4 k-mesh, bands at 1 k-point) on 16 vCPUs (AMD EPYC).", "HSE06+SOC single point with band energies (10 atoms, 3×3×3 k-mesh, bands at 2 k-points): 50 s on 16 vCPUs (AMD EPYC).", "Together these used 20 vCPU-minutes."]}}